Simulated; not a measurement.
{"title": "HF breaking the Si–O back bond of (*O)₂SiF₂, with H₂O as the proton's relay, on amorphous SiO₂ with 4.1 OH per nm² (after 1 HF), at site 1", "sort": "cleavage of a back bond", "process": "chemical etching, by neutral molecules or atoms in a vacuum, with no ions, light or solvent", "equation": "(*O)₂SiF₂ + HF(g) + H₂O(g) → (*O)SiF₃ + *OH + H₂O(g)", "notation": "A star marks an atom that is bound to the rest of the solid, a dot a dangling bond, and (g) one molecule or atom in the gas.", "surface": "amorphous SiO₂ with 4.1 OH per nm². On the reacting Si atom, F took the place of OH. The surface had already been through (*O)₃SiF + HF(g) → (*O)₂SiF₂ + *OH. Each earlier step gave the lowest such product that a search found, whatever its barrier. The values are those of this slab's site 1 alone, and a glass's other sites can differ widely, even with the same formula.", "molecules": ["HF, hydrogen fluoride", "H₂O, water"], "series": [{"series": "A molecule breaks one of a surface atom's bonds (the proton's relay: H₂O; the surface: amorphous SiO₂ with 4.1 OH per nm²; the site: 1; the bond: to *O (a back bond); the atom's end groups: F₂; the atom's bonds to the solid: 2; the earlier steps: 1 × HF)", "what_changes": "the etchant", "here": "HF"}, {"series": "A molecule breaks one of a surface atom's bonds (the etchant: HF; the surface: amorphous SiO₂ with 4.1 OH per nm²; the site: 1; the bond: to *O (a back bond); the atom's end groups: F₂; the atom's bonds to the solid: 2; the earlier steps: 1 × HF)", "what_changes": "the proton's relay", "here": "H₂O"}, {"series": "A molecule breaks one of a surface atom's bonds (the etchant: HF; the proton's relay: H₂O; the atom's end groups: F₂; the atom's bonds to the solid: 2; the earlier steps: 1 × HF; the kind of bond: one to the solid)", "what_changes": "the surface and its site, and where an atom has unlike bonds the one that breaks", "here": "amorphous SiO₂ with 4.1 OH per nm²; site 1; (*O)₂SiF₂; bond to *O (a back bond)"}, {"series": "A molecule breaks one of a surface atom's bonds (the etchant: HF; the proton's relay: H₂O; the surface: amorphous SiO₂ with 4.1 OH per nm²; the site: 1; the atom's end groups at first: F; the kind of bond: one to the solid; the earlier steps' gas: HF)", "what_changes": "the number of earlier steps on that atom", "here": "1, (*O)₂SiF₂, bond to *O (a back bond)"}, {"series": "A molecule breaks one of a surface atom's bonds (the etchant: HX; the proton's relay: H₂O; the surface: amorphous SiO₂ with 4.1 OH per nm²; the site: 1; the bond: to *O (a back bond); the atom's end groups: X₂; the atom's bonds to the solid: 2; the earlier steps: 1 × HX)", "what_changes": "the halogen X", "here": "F"}], "method": {"slab": "The slab was cut from a glass that the learned potential PET-MAD-S 1.6 quenched from the melt, and that r²SCAN+rVV10 relaxed to zero stress. Its lower part is held, and the cut bonds there are capped with H or OH. That potential chose which silanols to condense, and annealed the top, and r²SCAN+rVV10 then chose among several forms. For this record DFT relaxed all but the 34 held atoms of the slab's 102 (Si₂₉H₁₂O₅₉F₂), in a periodic cell of 12.05 by 12.04 Å at 91° (1.45 nm²) that is 25 Å high.", "dft": "Plane-wave PAW DFT, with a cutoff of 570 eV (around which the plane waves fade out), the Γ point alone, Gaussian smearing of 0.01 eV and a dipole correction. Each gas is one molecule in a box, at the same cutoff. Structures were converged on r²SCAN+rVV10's own forces, to 0.03 eV/Å unless a doubt says otherwise, by our optimiser, in which a learned potential only chooses the next point. Each energy is then a single point with a search for lower electronic states, magnetic ones included. The values in HSE06-D3(BJ), rev-vdW-DF2, RPBE and ωB97M-V are such single points on r²SCAN+rVV10's structures, and not those methods' own minima or saddles. RPBE has no dispersion term, so can put a state that dispersion binds, as it does a large adsorbed molecule, far too high.", "search": "Paths were searched with the potential PET-MAD (PET-MAD-S 1.6, learned from r²SCAN without spin), with D3(BJ) added. From 2 choices of reacting atoms it relaxed 179 poses with the bonds half made, tried to climb from 26 of them to saddles, and drove the bonds from 16 other starts, and found 3 paths, repeats included. 4 of the lowest paths were then tried in DFT. The record gives one that runs downhill from the gas if there is one, and otherwise the lowest, preferring those without side reactions. Each saddle has a negative curvature in DFT, and was followed down on both sides. A lower path, or another reaction altogether, may exist. Any barrier between the gas and the path's start wasn't searched for in DFT. Beside those counts, a second search from 40 new starts, with another learned potential, offered DFT two further paths. The path that is given came from it. The lowest product was also sought by a second search, from new starts. Adsorbed forms were then sought again, by 236 relaxations on PET-MAD, this time also keeping those in which a proton passes to a base. DFT relaxed none of the new forms.", "clusters": "A value “on a cluster” is the slab's in ωB97M-V, plus the named method's less ωB97M-V's on H7F3O3Si2, which is cut from each structure around the reacting atoms, with H on its 4 cut bonds. A gas is its own cluster. Those runs are the DFT code's, all-electron and scalar-relativistic, with the functionals in x2c-TZVPPall with added diffuse functions, and with no counterpoise correction. CCSD(T) is on restricted Hartree–Fock orbitals, with a frozen core and frozen natural orbitals, in x2c-TZVPPall, and MP2 adds the step to x2c-QZVPPall with diffuse functions, without extrapolating. Whatever the cluster leaves out, such as most of a molecule's binding by dispersion, stays the hybrid's. As a test of the cut, the change from r²SCAN+rVV10 to ωB97M-V in the barrier differs by 0.02 eV between cluster and slab, or 3% of that value.", "zero_point_terms": "They are harmonic, from the vibrations of 11 atoms at and around the reacting bonds, with all the others held.", "warnings": "The optimiser's points go through the program's interface for dynamics, which can warn of a trajectory's energy whenever the search jumps to an unrelated structure. A real change of electronic state at a given structure shows against its single point, and is then listed as a doubt."}, "known_errors": ["Where 17 saddles from the same search were set against experiments, mostly for small molecules on silicon and metals, r²SCAN+rVV10's energy from the gas was off by 0.38 eV on average (70% of their mean size), and too low in 16. Against seven measured activation energies of eliminations from silanes, halodisilanes and germanes in the gas, r²SCAN+rVV10 with zero-point terms was off by 0.18 eV on average (8%), and missed our mark on the changes between like reactions (0.28 eV off, or about 100% of their mean size). On those molecules ωB97M-V (7%) and CCSD(T) (5%) met our marks. The highest step of one atom's removal didn't predict the measured activation energies of eight whole etches of Si and SiO₂, and missed our mark. Three of those, all by halogens or their atoms, had a stage for which no path to a stable product was found, and the other five were off by 0.8 eV on average (about 80%).", "In a random 44 steps with a whole barrier, a harder search from another seed moved that by a mean 0.04 eV (3%), and lowered no highest saddle by over 0.05 eV, but in two it found only a barrier 0.3 or 0.5 eV (5 or 48%) higher. Of eight with a partial or stray path, it lowered one by 1.05 eV (75% of those barriers' mean). Of 11 with no barrier, it gave a saddle in one. ", "Energies are electronic ones, extrapolated to no smearing, with no zero-point, thermal or entropy terms and no spin–orbit coupling. They hold for this slab and coverage, and the slab's size wasn't varied for this case.", "A lower adsorbed form may still lie nearby. ", "A surface that earlier steps prepared may not be in its lowest form. "], "doubts": ["This is one patch of 1.5 nm² of one glass, whose sites differ from each other and from other patches'. It has strained small rings, and hollows about 5 Å deep."], "reacting_bonds": {"mechanism_searched": "The reacting Si atom gains F, and the O atom from which it parts gains H. The proton goes by way of H₂O, which takes it and gives up one of its own.", "site_and_mechanism": "by a relay", "bonds_to_form": ["Si74–F103", "O105–H104", "O77–H106"], "bonds_to_break": ["F103–H104", "O105–H106", "Si74–O77"]}, "outcome": "Two saddles were found on the path. The step's largest rise is from the adsorbed complex to the products apart.", "values": [{"quantity": "barrier", "definition": "The energy of saddle 1 less that of the adsorbed complex. It's the path's largest rise from a minimum to a later saddle. The path itself starts 0.25 eV above the latter, and no barrier between those two was calculated. Each method takes its own largest such value, among the sound states that it calculated, so in CCSD(T) on a cluster, HSE06-D3(BJ), RPBE and ωB97M-V it's from the adsorbed complex to saddle 2.", "eV": {"r²SCAN+rVV10": 0.49, "CCSD(T) on a cluster": 0.73, "HSE06-D3(BJ)": 0.63, "rev-vdW-DF2": 0.57, "RPBE": 0.93, "ωB97M-V": 0.63}, "agreement": "The slab's 4 methods with dispersion span 0.14 eV, or 29% of r²SCAN+rVV10's value.", "zero_point_term_to_add_eV": {"r²SCAN+rVV10": 0.01}}, {"quantity": "saddle's energy from the gas", "definition": "The energy of saddle 1 less that of the reactants apart. It's negative where the saddle lies below the gas's level. Each method takes its own largest such value, among the sound states that it calculated, so in CCSD(T) on a cluster, HSE06-D3(BJ), RPBE and ωB97M-V it's from the reactants apart to saddle 2.", "eV": {"r²SCAN+rVV10": -0.93, "CCSD(T) on a cluster": -0.55, "HSE06-D3(BJ)": -0.72, "rev-vdW-DF2": -0.79, "RPBE": 0.15, "ωB97M-V": -0.68}, "agreement": "The slab's 4 methods with dispersion agree on the sign, and span 0.25 eV, or 27% of r²SCAN+rVV10's value. RPBE, without dispersion, has the opposite sign to r²SCAN+rVV10.", "zero_point_term_to_add_eV": {"r²SCAN+rVV10": 0.16}}, {"quantity": "reverse barrier", "definition": "The energy of saddle 1 less that of the path's end. It's the largest such rise on the way back from the path's end. Each method takes its own largest such value, among the sound states that it calculated, so in CCSD(T) on a cluster, HSE06-D3(BJ), RPBE and ωB97M-V it's from the path's end to saddle 2.", "eV": {"r²SCAN+rVV10": 0.27, "CCSD(T) on a cluster": 0.51, "HSE06-D3(BJ)": 0.33, "rev-vdW-DF2": 0.28, "RPBE": 0.68, "ωB97M-V": 0.41}, "agreement": "The slab's 4 methods with dispersion span 0.14 eV, or 52% of r²SCAN+rVV10's value.", "zero_point_term_to_add_eV": {"r²SCAN+rVV10": -0.02}}, {"quantity": "largest rise", "definition": "Each method's own largest rise from one state to a later one, between the reactants and the products, among the states that it calculated. In r²SCAN+rVV10 it's from the adsorbed complex to the products apart.", "eV": {"r²SCAN+rVV10": 0.76, "CCSD(T) on a cluster": 0.73, "HSE06-D3(BJ)": 0.79, "rev-vdW-DF2": 0.76, "RPBE": 0.93, "ωB97M-V": 0.72}, "agreement": "The slab's 4 methods with dispersion span 0.07 eV, or 9% of r²SCAN+rVV10's value.", "zero_point_term_to_add_eV": {"r²SCAN+rVV10": -0.06}}, {"quantity": "adsorption energy", "definition": "The energy of the adsorbed complex less that of the reactants apart. It's negative where the gas binds, before it reacts. Only places near the reacting sites were searched.", "eV": {"r²SCAN+rVV10": -1.42, "CCSD(T) on a cluster": -1.28, "HSE06-D3(BJ)": -1.34, "rev-vdW-DF2": -1.36, "RPBE": -0.78, "ωB97M-V": -1.31}, "agreement": "The slab's 4 methods with dispersion agree on the sign, and span 0.11 eV, or 8% of r²SCAN+rVV10's value. RPBE, without dispersion, has the same sign as r²SCAN+rVV10.", "zero_point_term_to_add_eV": {"r²SCAN+rVV10": 0.16}}, {"quantity": "reaction energy", "definition": "The energy of the products apart less that of the reactants apart. It's negative where the step releases energy. The surface after was relaxed from this path's end, and may not be in its lowest form.", "eV": {"r²SCAN+rVV10": -0.66, "CCSD(T) on a cluster": -0.57, "HSE06-D3(BJ)": -0.55, "rev-vdW-DF2": -0.59, "RPBE": -0.44, "ωB97M-V": -0.6}, "agreement": "The slab's 4 methods with dispersion agree on the sign, and span 0.11 eV, or 17% of r²SCAN+rVV10's value. RPBE, without dispersion, has the same sign as r²SCAN+rVV10.", "zero_point_term_to_add_eV": {"r²SCAN+rVV10": 0.09}}, {"quantity": "reaction energy before anything leaves", "definition": "The energy of the path's end less that of the reactants apart.", "eV": {"r²SCAN+rVV10": -1.2, "CCSD(T) on a cluster": -1.06, "HSE06-D3(BJ)": -1.04, "rev-vdW-DF2": -1.06, "RPBE": -0.54, "ωB97M-V": -1.1}, "agreement": "The slab's 4 methods with dispersion agree on the sign, and span 0.16 eV, or 13% of r²SCAN+rVV10's value. RPBE, without dispersion, has the same sign as r²SCAN+rVV10.", "zero_point_term_to_add_eV": {"r²SCAN+rVV10": 0.19}}, {"quantity": "desorption energy of what leaves", "definition": "The energy of the products apart less that of the path's end. It includes the surface's relaxation afterwards, and no barrier to it was searched for.", "eV": {"r²SCAN+rVV10": 0.53, "CCSD(T) on a cluster": 0.49, "HSE06-D3(BJ)": 0.49, "rev-vdW-DF2": 0.47, "RPBE": 0.09, "ωB97M-V": 0.5}, "agreement": "The slab's 4 methods with dispersion agree on the sign, and span 0.06 eV, or 11% of r²SCAN+rVV10's value. RPBE, without dispersion, has the same sign as r²SCAN+rVV10.", "zero_point_term_to_add_eV": {"r²SCAN+rVV10": -0.09}}], "rate_constants": {"about": "log₁₀ of rates in s⁻¹ over one saddle at one site, by harmonic transition-state theory. Each takes its method's energies, and r²SCAN+rVV10's quantum vibrations of the atoms that the zero-point terms cover, with those under 50 cm⁻¹ raised to that. The spread is that of the methods with dispersion. It isn't the whole error, since tunnelling, other paths, anharmonic motion and the other atoms' entropy are left out. None is given where a barrier is too low for the theory, or from a molecule that the method binds by under 3kT. They haven't been checked against measurements, and aren't rates of growth or etching.", "tables": [{"of": "From the adsorbed complex over saddle 1. The molecule can desorb instead, so this doesn't rank gases by how readily they react. The products lie above this saddle, so the whole step can be far slower. In CCSD(T) on a cluster, RPBE and ωB97M-V another of the path's rises is larger, so there the step can be slower than this.", "rates": [{"celsius": 25, "log10_per_second": {"r²SCAN+rVV10": 3.2, "CCSD(T) on a cluster": 0.0, "HSE06-D3(BJ)": 1.2, "rev-vdW-DF2": 1.8, "RPBE": -1.8, "ωB97M-V": 1.7}, "spread_in_decades": 3.2}, {"celsius": 250, "log10_per_second": {"r²SCAN+rVV10": 6.5, "CCSD(T) on a cluster": 4.7, "HSE06-D3(BJ)": 5.4, "rev-vdW-DF2": 5.7, "RPBE": 3.7, "ωB97M-V": 5.7}, "spread_in_decades": 1.8}, {"celsius": 600, "log10_per_second": {"r²SCAN+rVV10": 8.2, "CCSD(T) on a cluster": 7.1, "HSE06-D3(BJ)": 7.5, "rev-vdW-DF2": 7.7, "RPBE": 6.5, "ωB97M-V": 7.7}, "spread_in_decades": 1.1}]}, {"of": "Backwards from the path's end over saddle 1. The molecule can desorb instead, so this doesn't rank gases by how readily they react. In CCSD(T) on a cluster and ωB97M-V another of the path's rises is larger, so there the step can be slower than this.", "rates": [{"celsius": 25, "log10_per_second": {"r²SCAN+rVV10": 7.3, "CCSD(T) on a cluster": 4.1, "HSE06-D3(BJ)": 6.7, "rev-vdW-DF2": 7.2, "RPBE": null, "ωB97M-V": 5.8}, "spread_in_decades": 3.2}, {"celsius": 250, "log10_per_second": {"r²SCAN+rVV10": 8.9, "CCSD(T) on a cluster": 7.0, "HSE06-D3(BJ)": 8.5, "rev-vdW-DF2": 8.8, "RPBE": null, "ωB97M-V": 8.0}, "spread_in_decades": 1.9}, {"celsius": 600, "log10_per_second": {"r²SCAN+rVV10": 9.6, "CCSD(T) on a cluster": 8.5, "HSE06-D3(BJ)": 9.4, "rev-vdW-DF2": 9.5, "RPBE": null, "ωB97M-V": 9.1}, "spread_in_decades": 1.1}]}]}, "notes": ["Where two minima follow each other on the path, the saddle between them wasn't located. They can differ in conformation or in bonding.", "Si74–O77 parted between intermediate 3 and the path's end, along a rough scan that rose by 0.06 eV at most and stayed below the highest saddle.", "A separate search over sites and conformers found no product of this equation alone that lies more than 0.05 eV below this path's."], "states": {"about": "All of these are r²SCAN+rVV10's, unless a key names another method. An atom's number is its place in the cell, and a bonded neighbour is any atom within about 1.3 times the sum of the covalent radii, which at a saddle can be a mere contact. Energies count from the surface before the step, with any arriving gas far away. An imaginary wavenumber is from DFT's curvature along a direction that the optimiser's model gave, so its size is a lower limit. Stiff vibrations are the harmonic ones above 1300 cm⁻¹, of the atoms around the reacting bonds alone. A slab's gap and edges are those of the whole thin slab at its k-points, surface states and underside included, so they aren't the material's own. Where a molecule has no bound empty level, its LUMO is a state of its box. The dipole is the whole cell's, and is positive where its positive end is on top.", "in_order": [{"state": "the surface before the step", "is": "a minimum", "lengths_Å": {"Si74–O77": 1.61}, "bonded_neighbours_Å": {"Si74": "F100 1.57, F101 1.58, O78 1.59, O77 1.61", "O77": "Si74 1.61, Si69 1.62"}, "bader_charges_e": {"Si74": 3.38, "O77": -1.67}, "gap_eV": {"r²SCAN+rVV10": 6.34, "HSE06-D3(BJ)": 7.43}, "band_edges_from_the_vacuum_eV": {"r²SCAN+rVV10": {"highest_filled": -8.04, "lowest_empty": -1.7}, "HSE06-D3(BJ)": {"highest_filled": -8.97, "lowest_empty": -1.54}}, "dipole_e_Å": -0.29, "angles_deg": {"Si74–O77–Si69": 133}}, {"state": "the first arriving gas", "is": "a molecule of HF", "lengths_Å": {"F103–H104": 0.92}, "stiff_vibrations_per_cm": [4095], "bonded_neighbours_Å": {"F103": "H104 0.92", "H104": "F103 0.92"}, "bader_charges_e": {"F103": -0.72, "H104": 0.72}, "homo_lumo_gap_eV": {"r²SCAN+rVV10": 9.73, "HSE06-D3(BJ)": 10.74}}, {"state": "the second arriving gas", "is": "a molecule of H₂O", "lengths_Å": {"O105–H106": 0.96}, "stiff_vibrations_per_cm": [1643, 3811, 3912], "bonded_neighbours_Å": {"O105": "H106 0.96, H107 0.96", "H106": "O105 0.96"}, "bader_charges_e": {"O105": -1.14, "H106": 0.57}, "homo_lumo_gap_eV": {"r²SCAN+rVV10": 7.22, "HSE06-D3(BJ)": 7.97}}, {"state": "the adsorbed complex", "is": "a minimum off the path, the lowest that was found with the gas whole, which may lie at another site", "energy_eV": -1.42, "lengths_Å": {"O105–H104": 1.5, "F103–H104": 0.98, "O105–H106": 0.97, "F103–H93": 1.88, "F103–H99": 1.96}, "stiff_vibrations_per_cm": [1638, 2829, 3732, 3820], "bonded_neighbours_Å": {"H93": "O92 0.97", "H99": "O98 0.97", "F103": "H104 0.98", "H104": "F103 0.98", "O105": "H107 0.96, H106 0.97", "H106": "O105 0.97"}, "bader_charges_e": {"H93": 0.66, "H99": 0.65, "F103": -0.79, "H104": 0.74, "O105": -1.19, "H106": 0.63, "sum over the atoms from the gas": 0.01}, "gap_eV": {"r²SCAN+rVV10": 6.34, "HSE06-D3(BJ)": 7.51}, "dipole_e_Å": -0.75}, {"state": "the path's start", "is": "a minimum", "energy_eV": -1.17, "lengths_Å": {"Si74–F103": 4.17, "O105–H104": 1.52, "O77–H106": 5.29, "F103–H104": 0.98, "O105–H106": 0.96, "Si74–O77": 1.61}}, {"state": "saddle 1", "is": "a saddle", "energy_eV": -0.93, "lengths_Å": {"Si74–F103": 2.05, "O105–H104": 1.29, "O77–H106": 2.9, "F103–H104": 1.08, "O105–H106": 0.96, "Si74–O77": 1.63}, "angles_deg": {"H104–F103–Si74": 115, "O77–Si74–F103": 82, "F103–H104–O105": 175, "H106–O105–H104": 111, "O105–H106–O77": 84, "Si74–O77–H106": 121}, "imaginary_wavenumber_per_cm": 104, "stiff_vibrations_per_cm": [1452, 1626, 1762, 3272, 3809], "bonded_neighbours_Å": {"Si74": "F100 1.57, F101 1.59, F103 2.05, O77 1.63, O78 1.67", "O77": "Si69 1.62, Si74 1.63", "F103": "H104 1.08, Si74 2.05", "H104": "F103 1.08", "O105": "H106 0.96, H107 0.99", "H106": "O105 0.96"}, "bader_charges_e": {"Si74": 3.38, "O77": -1.68, "F103": -0.79, "H104": 0.71, "O105": -1.19, "H106": 0.61}, "gap_eV": {"r²SCAN+rVV10": 6.37, "HSE06-D3(BJ)": 7.52}, "dipole_e_Å": -0.57}, {"state": "intermediate 1", "is": "a minimum", "energy_eV": -0.99, "lengths_Å": {"Si74–F103": 1.77, "O105–H104": 1.06, "O77–H106": 2.68, "F103–H104": 1.36, "O105–H106": 0.97, "Si74–O77": 1.66}}, {"state": "intermediate 2", "is": "a minimum", "energy_eV": -0.97, "lengths_Å": {"Si74–F103": 1.67, "O105–H104": 0.97, "O77–H106": 1.42, "F103–H104": 2.21, "O105–H106": 1.07, "Si74–O77": 1.73}}, {"state": "saddle 2", "is": "a saddle", "energy_eV": -0.96, "lengths_Å": {"Si74–F103": 1.66, "O105–H104": 0.97, "O77–H106": 1.3, "F103–H104": 2.45, "O105–H106": 1.13, "Si74–O77": 1.77}, "angles_deg": {"H104–F103–Si74": 125, "O77–Si74–F103": 84, "F103–H104–O105": 94, "H106–O105–H104": 107, "O105–H106–O77": 171, "Si74–O77–H106": 114}, "imaginary_wavenumber_per_cm": 43, "stiff_vibrations_per_cm": [1341, 1508, 1672, 1701, 2745, 3784], "bonded_neighbours_Å": {"Si74": "F100 1.58, F101 1.64, F103 1.66, O78 1.71, O77 1.77", "O77": "Si69 1.65, Si74 1.77", "F103": "Si74 1.66", "H104": "O105 0.97", "O105": "H104 0.97, H107 1.02, H106 1.13", "H106": "O105 1.13"}, "bader_charges_e": {"Si74": 3.38, "O77": -1.6, "F103": -0.87, "H104": 0.63, "O105": -1.19, "H106": 0.66}, "gap_eV": {"r²SCAN+rVV10": 6.32, "HSE06-D3(BJ)": 7.45}, "dipole_e_Å": -0.58}, {"state": "intermediate 3", "is": "a minimum", "energy_eV": -1.18, "lengths_Å": {"Si74–F103": 1.61, "O105–H104": 0.96, "O77–H106": 1.03, "F103–H104": 3.42, "O105–H106": 1.5, "Si74–O77": 1.96}}, {"state": "the path's end", "is": "a minimum", "energy_eV": -1.2, "lengths_Å": {"Si74–F103": 1.57, "O105–H104": 0.96, "O77–H106": 0.98, "F103–H104": 5.0, "O105–H106": 1.74, "Si74–O77": 2.83}, "stiff_vibrations_per_cm": [1601, 3407, 3579, 3870], "bonded_neighbours_Å": {"Si74": "F100 1.56, F103 1.57, F101 1.58, O78 1.60", "O77": "H106 0.98, Si69 1.61", "F103": "Si74 1.57", "H104": "O105 0.96", "O105": "H104 0.96, H107 0.97", "H106": "O77 0.98"}, "bader_charges_e": {"Si74": 3.39, "O77": -1.49, "F103": -0.86, "H104": 0.59, "O105": -1.22, "H106": 0.65}, "gap_eV": {"r²SCAN+rVV10": 6.34, "HSE06-D3(BJ)": 7.44}, "dipole_e_Å": -0.39}, {"state": "the surface after the step", "is": "a minimum", "lengths_Å": {"Si74–F103": 1.57, "O77–H106": 0.97, "Si74–O77": 2.92}, "stiff_vibrations_per_cm": [3592], "bonded_neighbours_Å": {"Si74": "F100 1.56, F103 1.57, F101 1.57, O78 1.60", "O77": "H106 0.97, Si69 1.61", "F103": "Si74 1.57", "H106": "O77 0.97"}, "bader_charges_e": {"Si74": 3.39, "O77": -1.48, "F103": -0.86, "H106": 0.65}, "gap_eV": {"r²SCAN+rVV10": 6.42, "HSE06-D3(BJ)": 7.54}, "band_edges_from_the_vacuum_eV": {"r²SCAN+rVV10": {"highest_filled": -8.31, "lowest_empty": -1.89}, "HSE06-D3(BJ)": {"highest_filled": -9.26, "lowest_empty": -1.72}}, "dipole_e_Å": -0.43}, {"state": "the leaving gas", "is": "a molecule of H₂O", "lengths_Å": {"O105–H104": 0.96}, "stiff_vibrations_per_cm": [1642, 3810, 3913], "bonded_neighbours_Å": {"H104": "O105 0.96", "O105": "H104 0.96, H107 0.96"}, "bader_charges_e": {"H104": 0.57, "O105": -1.14}, "homo_lumo_gap_eV": {"r²SCAN+rVV10": 7.22, "HSE06-D3(BJ)": 7.97}}]}, "structures": {"about": "Positions in Å of the reacting groups and the atoms that hold them, with the vacuum along +z. The minima and saddles are r²SCAN+rVV10's. The slab is periodic in its plane, so two bonded atoms may be printed a cell apart.", "the path's start": "Si69 6.32 -0.99 14.38; Si74 8.03 0.65 16.12; O77 6.87 0.38 15.04; O78 9.46 0.18 15.59; F100 7.72 -0.13 17.45; F101 8.06 2.18 16.46; F103 5.78 4.15 16.35; H104 5.24 4.39 15.57; O105 4.63 4.70 14.21; H106 3.70 4.50 14.05; H107 5.15 4.16 13.60", "saddle 1": "Si69 6.35 -0.99 14.40; Si74 8.00 0.89 16.02; O77 6.82 0.44 14.98; O78 9.23 -0.07 15.43; F100 7.89 0.33 17.49; F101 8.77 2.28 15.88; F103 6.53 2.18 16.64; H104 5.75 2.37 15.93; O105 4.88 2.67 15.02; H106 4.32 1.91 14.82; H107 5.42 2.85 14.22", "saddle 2": "Si69 6.34 -1.02 14.43; Si74 7.99 1.09 16.06; O77 6.69 0.46 15.04; O78 9.05 0.02 15.26; F100 7.89 0.35 17.46; F101 9.17 2.23 16.09; F103 6.92 2.33 16.37; H104 4.73 2.59 15.31; O105 4.97 2.09 14.52; H106 5.73 1.31 14.85; H107 5.57 2.69 13.94", "the path's end": "Si69 6.32 -0.93 14.41; Si74 8.84 0.81 16.88; O77 6.73 0.51 15.02; O78 9.48 0.14 15.58; F100 7.80 -0.13 17.56; F101 10.00 1.04 17.93; F103 8.23 2.24 16.64; H104 3.79 2.33 14.35; O105 4.68 2.01 14.16; H106 6.01 1.17 14.90; H107 5.17 2.75 13.75"}, "run_times": ["r²SCAN+rVV10 relaxation, with the learned potential PET-MAD choosing the steps, 18 runs (100 to 107 atoms): 40 to 134 s each on 16 vCPUs (AMD EPYC, Intel Xeon).", "r²SCAN+rVV10 single point, with a search for lower electronic states, 25 runs (100 to 107 atoms): 41 to 143 s each on 16 vCPUs (AMD EPYC, Intel Xeon).", "search for the lowest product with the learned potential PET-MAD and D3(BJ), 3 runs (102 to 107 atoms): 515 to 750 s each on 16 vCPUs (AMD EPYC).", "r²SCAN+rVV10 relaxation of a molecule in the DFT code, with the learned potential PET-MAD choosing the steps, 3 runs (2 to 3 atoms): 11 to 33 s each on 8 vCPUs (AMD EPYC, Intel Xeon).", "r²SCAN+rVV10 single point of a molecule in the DFT code, with a search for lower electronic states, 3 runs (2 to 3 atoms): 12 to 28 s each on 8 vCPUs (AMD EPYC, Intel Xeon).", "relaxations with the learned potential PET-MAD and D3(BJ) (102 atoms): 536 s on 8 vCPUs (AMD EPYC).", "search for the step's paths with the learned potential PET-MAD and D3(BJ) (107 atoms): 7,434 s on 16 vCPUs (AMD EPYC).", "starts for a second search with the learned potential PET-MAD and D3(BJ) (107 atoms): 625 s on 8 vCPUs (AMD EPYC).", "searches for saddles and their ends with a learned potential, and not DFT (107 atoms): 125 s on one shared H100.", "single points on a second search's paths with the learned potential PET-MAD and D3(BJ) (107 atoms): 157 s on 4 vCPUs (AMD EPYC).", "r²SCAN+rVV10 search for saddles and their ends in the DFT code, with the learned potential PET-MAD choosing the steps (107 atoms): 2,140 s on 16 vCPUs (Intel Xeon).", "first guesses at the step's saddles with the learned potential PET-MAD and D3(BJ) (104 atoms): 793 s on 16 vCPUs (AMD EPYC).", "relaxations with a learned potential, and not DFT (104 atoms): 61 s on one shared H100.", "checks of the proposed structures with the learned potential PET-MAD and D3(BJ) (104 atoms): 23 s on 8 vCPUs (AMD EPYC).", "rev-vdW-DF2 single point of a molecule in the DFT code, with a search for lower electronic states, 3 runs (2 to 3 atoms): 9 to 18 s each on 8 vCPUs (AMD EPYC, Intel Xeon).", "RPBE single point of a molecule in the DFT code, with a search for lower electronic states, 3 runs (2 to 3 atoms): 6 to 9 s each on 8 vCPUs (AMD EPYC, Intel Xeon).", "HSE06-D3(BJ) single point of a molecule in the DFT code, with a search for lower electronic states, 3 runs (2 to 3 atoms): 12 to 21 s each on 8 vCPUs (AMD EPYC).", "ωB97M-V single point of a molecule in the DFT code, with a search for lower electronic states, 3 runs (2 to 3 atoms): 30 to 64 s each on 8 vCPUs (AMD EPYC).", "rev-vdW-DF2 single point, with a search for lower electronic states (102 atoms): 50 s on 16 vCPUs (AMD EPYC).", "RPBE single point, with a search for lower electronic states (102 atoms): 37 s on 16 vCPUs (AMD EPYC).", "HSE06-D3(BJ) single point, with a search for lower electronic states (102 atoms): 16 s on one H200.", "ωB97M-V single point, with a search for lower electronic states (102 atoms): 26 s on one H200.", "rev-vdW-DF2 single points on 5 structures in the DFT code, with a search for lower electronic states (107 atoms): 195 s on 16 vCPUs (AMD EPYC).", "RPBE single points on 5 structures in the DFT code, with a search for lower electronic states (107 atoms): 165 s on 16 vCPUs (AMD EPYC).", "HSE06-D3(BJ) single points on 5 structures in the DFT code, with a search for lower electronic states (107 atoms): 66 s on one H200.", "ωB97M-V single points on 5 structures in the DFT code, with a search for lower electronic states (107 atoms): 101 s on one H200.", "r²SCAN+rVV10 force constants by finite differences in the DFT code, 6 runs (102 to 107 atoms): 320 to 1,036 s each on 16 vCPUs (AMD EPYC, Intel Xeon).", "r²SCAN+rVV10 force constants by finite differences in the DFT code, 3 runs (2 to 3 atoms): 25 to 79 s each on 8 vCPUs (AMD EPYC).", "search for adsorbed complexes with the learned potential PET-MAD and D3(BJ), 2 runs (107 atoms): 825 to 996 s each on 16 vCPUs (AMD EPYC).", "single points of a molecule or a capped cluster in HSE06-D3(BJ), ωB97M-V, r²SCAN+rVV10, in a triple-zeta basis, in the DFT code, 9 runs (2 to 15 atoms): 3 to 19 s each on 8 vCPUs (AMD EPYC).", "CCSD(T) of a molecule or a capped cluster in a triple-zeta basis, with MP2 in a quadruple-zeta one, in the DFT code, 6 runs (10 to 15 atoms): 30 to 100 s each on 16 vCPUs (AMD EPYC, Intel Xeon).", "CCSD(T) of a molecule or a capped cluster in a triple-zeta basis, with MP2 in a quadruple-zeta one, in the DFT code, 3 runs (2 to 3 atoms): 4 to 10 s each on 8 vCPUs (AMD EPYC)."]}